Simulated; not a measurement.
{"formula": "Sc4GaO", "space_group": "Cmcm", "property": "electric field gradients and quadrupole couplings", "method": {"name": "r²SCAN", "program": "dft", "known_error": "In our tests on 74 crystals, 83 quadrupole couplings of various elements lay typically 10% from the measured ones, and within 25% four times in five, though small ones can be far off."}, "notes": ["The gradients are for atoms at rest. Vzz is the tensor's principal value of largest size. A coupling is the size of eQVzz/h, for the isotope's tabulated quadrupole moment Q (Stone, IAEA, INDC(NDS)-0833, 2021). A site's number counts its element's sites in the structure's order."], "caution": "Some of these results are doubtful; see the notes after them.", "values": {"sites": {"Sc1": {"Vzz_1e21_V_per_m2": -5.16, "asymmetry": 0.08, "isotope": "45Sc", "quadrupole_coupling_size_MHz": 27.5, "highest_NQR_line_MHz": 5.88}, "Sc2": {"Vzz_1e21_V_per_m2": 0.75, "asymmetry": 0.96, "isotope": "45Sc", "quadrupole_coupling_size_MHz": 3.97, "highest_NQR_line_MHz": 0.766}, "Sc3": {"Vzz_1e21_V_per_m2": -3.98, "asymmetry": 0.08, "isotope": "45Sc", "quadrupole_coupling_size_MHz": 21.2, "highest_NQR_line_MHz": 4.54}, "Ga": {"Vzz_1e21_V_per_m2": 3.85, "asymmetry": 0.52, "Vzz_axis": "along b (towards a neighbouring Sc)", "isotope": "69Ga", "quadrupole_coupling_size_MHz": 15.9, "highest_NQR_line_MHz": 8.3}, "O": {"Vzz_1e21_V_per_m2": 1.31, "asymmetry": 0.42, "isotope": "17O", "quadrupole_coupling_size_MHz": 0.81, "highest_NQR_line_MHz": 0.235}}}, "structure": {"cell": {"a": 4.518, "b": 15.522, "c": 6.04}, "sites": [["Sc", "4a", 0, 0, 0], ["Sc", "4c", 0, 0.3969, 0.25], ["Sc", "8f", 0, 0.1952, 0.007], ["Ga", "4c", 0, 0.6047, 0.25], ["O", "4c", 0, 0.9038, 0.25]], "relaxed_in": "r²SCAN", "starting_structure": "a calculated one from the Alexandria database"}, "ground_state": {"method": "r²SCAN", "program": "dft", "energy_above_hull_meV_per_atom": 99, "magnetic_order": "none"}, "notes_on_the_results": {"notes": ["By Löwdin's projections, Ga's p orbital along the axis of Vzz holds 0.95 electrons, and the two across it 1.00 each on average. These counts move charge from anions to cations, so they compare only between sites with like neighbours, and to about 0.03 electron. In our tests an imbalance of under 0.2 electron followed the gradient poorly.", "At Sc1, Sc2, Sc3 and O, a coarser mesh of k-points may change the gradient by up to a quarter, or by 0.04 × 10²¹ V/m² where it is small.", "Where the asymmetry is near 1, Vzz's sign and axis say little."]}, "run_times": {"this_property": ["r²SCAN single point with electric field gradients, 2 runs (12 atoms): 12 s (480 k-points) and 19 s (900 k-points) on 16 vCPUs (AMD EPYC).", "r²SCAN single point (12 atoms, 480 k-points): 18 s on 16 vCPUs (AMD EPYC).", "Together these used 13 vCPU-minutes."]}}